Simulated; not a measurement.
{"formula": "Mg3CdO4", "space_group": "Pmn2_1", "property": "electric field gradients and quadrupole couplings", "method": {"name": "r²SCAN", "program": "dft", "known_error": "In our tests on 74 crystals, 83 quadrupole couplings of various elements lay typically 10% from the measured ones, and within 25% four times in five, though small ones can be far off."}, "notes": ["The gradients are for atoms at rest. Vzz is the tensor's principal value of largest size. A coupling is the size of eQVzz/h, for the isotope's tabulated quadrupole moment Q (Stone, IAEA, INDC(NDS)-0833, 2021). A site's number counts its element's sites in the structure's order.", "The remaining notes are on the crystal's structure and ground state.", "The gap in r²SCAN is typically 20 to 30% too narrow, by our tests."], "caution": "The crystal's structure or ground state is in some doubt; see the notes after the results.", "values": {"sites": {"Mg1": {"Vzz_1e21_V_per_m2": -0.66, "asymmetry": 0.55, "Vzz_axis": "at 53° to its shortest bond (to O)", "isotope": "25Mg", "quadrupole_coupling_size_MHz": 3.16, "highest_NQR_line_MHz": 0.899}, "Mg2": {"Vzz_1e21_V_per_m2": 0.46, "asymmetry": 0.42, "Vzz_axis": "at 77° to its shortest bond (to O)", "isotope": "25Mg", "quadrupole_coupling_size_MHz": 2.2, "highest_NQR_line_MHz": 0.64}, "Cd": {"Vzz_1e21_V_per_m2": 3.45, "asymmetry": 0.01}, "O1": {"Vzz_1e21_V_per_m2": 3.53, "asymmetry": 0.32, "isotope": "17O", "quadrupole_coupling_size_MHz": 2.19, "highest_NQR_line_MHz": 0.643}, "O2": {"Vzz_1e21_V_per_m2": 3.27, "asymmetry": 0.22, "isotope": "17O", "quadrupole_coupling_size_MHz": 2.02, "highest_NQR_line_MHz": 0.601}, "O3": {"Vzz_1e21_V_per_m2": 3.72, "asymmetry": 0.08, "isotope": "17O", "quadrupole_coupling_size_MHz": 2.3, "highest_NQR_line_MHz": 0.691}}}, "structure": {"cell": {"a": 6.705, "b": 5.798, "c": 5.269}, "sites": [["Mg", "2a", 0, 0.1748, 0], ["Mg", "4b", 0.2488, 0.6642, 0.0006], ["Cd", "2a", 0, 0.8355, 0.5057], ["O", "2a", 0, 0.1978, 0.6256], ["O", "2a", 0, 0.8402, 0.0797], ["O", "4b", 0.2311, 0.3457, 0.127]], "relaxed_in": "r²SCAN", "starting_structure": "a calculated one from the Alexandria database"}, "ground_state": {"method": "r²SCAN", "program": "dft", "energy_above_hull_meV_per_atom": 106, "magnetic_order": "none"}, "notes_on_the_results": {"notes": ["The remaining notes are on the crystal's structure and ground state.", "Another structure of this formula, one built by analogy with a form of Ca₃CdO₄, in space group Cmmm, lies 29 meV per atom below the crystal."]}, "run_times": {"this_property": ["r²SCAN single point with electric field gradients (16 atoms, 200 k-points): 12 s on 4 vCPUs (AMD EPYC)."]}}